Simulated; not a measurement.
{"formula": "Rh2HfGa", "space_group": "Fm-3m", "property": "plasma frequency and Fermi velocity", "method": {"name": "r²SCAN", "program": "The DFT code and BoltzTraP2 26.3.1", "known_error": "In our tests on 28 metals, its plasma frequencies missed the measured ones by 13% in the median and were mostly too high, most of all in the magnets Fe and FeSn, at 1.7 and 2.6 times the measured."}, "notes": ["BoltzTraP2 interpolated the bands from 120 irreducible k-points. The sums over the Fermi surface are at 300 K, without spin–orbit coupling. The plasma frequency is Drude's, unscreened. All electrons are taken to have one mean free path λ, which isn't calculated. Correlations that make electrons heavier are left out.", "These are the figures of the magnetic order that is given, and can change much with that order."], "caution": "The crystal's structure or ground state is in some doubt; see the notes after the results.", "structure": {"cell": {"a": 6.26}, "sites": [["Rh", "8c", 0.25, 0.25, 0.25], ["Hf", "4a", 0, 0, 0], ["Ga", "4b", 0.5, 0.5, 0.5]], "relaxed_in": "r²SCAN", "starting_structure": "a calculated one from the Materials Project"}, "values": {"plasma_frequency_eV": 4.52, "rms_fermi_velocity_1e5_m_per_s": 4.22, "resistivity_times_mean_free_path_1e-16_ohm_m2": 11.1, "spin_polarisation_of_current_percent": 21}, "ground_state": {"method": "r²SCAN", "program": "dft", "energy_above_hull_meV_per_atom": 39, "magnetic_order": "ferromagnetic", "kind_of_order_is_decided_in_this_method": false}, "notes_on_the_results": {"notes": ["The mean plasma frequency is 3.51 eV for the majority spin and 2.85 eV for the minority spin, which add in squares. In these sums the two spins have 0.40 and 0.27 states per eV and atom, with root-mean-square velocities of 4.23 and 4.20 × 10⁵ m/s. With one relaxation time, the current's spin polarisation is 21%, in favour of the majority spin.", "The remaining notes are on the crystal's structure and ground state.", "The crystal lies 39 meV per atom above another structure of this formula, one from OQMD in space group I4/mmm.", "The magnetic order is undecided, since the lowest states are too close to rank with confidence. DFT often gives a metal weak moments that the real one lacks, so this one's may not be real.", "Spin–orbit coupling takes the ground state's largest spin moment from 0.18 to 0.04 μB."]}, "run_times": {"this_property": ["r²SCAN single point with band energies, 2 runs (4 atoms, 15×15×15 k-mesh, spin-polarised): 25 s (bands at 56 k-points) and 29 s (bands at 120 k-points) on 4 vCPUs (Intel Xeon).", "r²SCAN single point with band energies (4 atoms, 15×15×15 k-mesh, bands at 320 k-points, spin-polarised): 13 s on 16 vCPUs (Intel Xeon).", "BoltzTraP2, band interpolation and Boltzmann transport, 2 runs (4 atoms, 6 bands): 8 s (56 irreducible k-points) and 8 s (120 irreducible k-points) on 4 vCPUs (AMD EPYC).", "Together these used 8.1 vCPU-minutes."]}}